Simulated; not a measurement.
{"formula": "Sc4Pt5", "space_group": "P6_3/mcm", "property": "electric field gradients and quadrupole couplings", "method": {"name": "r²SCAN", "program": "dft", "known_error": "These runs use's own PAW data, which differ from the ground state's."}, "notes": ["The gradients are for atoms at rest. Vzz is the tensor's principal value of largest size. A coupling is the size of eQVzz/h, for the isotope's tabulated quadrupole moment Q (Stone, IAEA, INDC(NDS)-0833, 2021). A site's number counts its element's sites in the structure's order.", "Spin–orbit coupling is left out, which can move the gradients at and beside Pt. In our tests it moved some heavy elements' by next to nothing, and Bi's in Bi₂Se₃ by over half."], "caution": "Some of these results are doubtful; see the notes after them.", "values": {"sites": {"Sc1": {"Vzz_1e21_V_per_m2": 1.67, "asymmetry": 0.0, "isotope": "45Sc", "quadrupole_coupling_size_MHz": 8.86, "highest_NQR_line_MHz": 1.9}, "Sc2": {"Vzz_1e21_V_per_m2": 2.23, "asymmetry": 0.32, "isotope": "45Sc", "quadrupole_coupling_size_MHz": 11.9, "highest_NQR_line_MHz": 2.51}, "Pt1": {"Vzz_1e21_V_per_m2": -21.3, "asymmetry": 0.0, "Vzz_axis": "along c (towards a neighbouring Pt)"}, "Pt2": {"Vzz_1e21_V_per_m2": 5.49, "asymmetry": 0.17, "Vzz_axis": "along c (towards a neighbouring Sc)"}}}, "structure": {"cell": {"a": 7.999, "c": 5.683}, "sites": [["Sc", "2b", 0, 0, 0], ["Sc", "6g", 0.3673, 0, 0.25], ["Pt", "4d", "1/3", "2/3", 0], ["Pt", "6g", 0.7031, 0, 0.25]], "relaxed_in": "r²SCAN", "starting_structure": "a calculated one from the Alexandria database"}, "ground_state": {"method": "r²SCAN", "program": "dft", "energy_above_hull_meV_per_atom": 91, "magnetic_order": "none"}, "notes_on_the_results": {"notes": ["At Pt2, a coarser mesh of k-points changes the gradient by 5%.", "By Löwdin's projections in the DFT code, Pt1's d orbitals hold 9.09 electrons, and dxy + dx²−y² − (dxz + dyz)/2 − dz² is +0.06, with z along the axis of Vzz; Pt2's d orbitals hold 9.06 electrons, and dxy + dx²−y² − (dxz + dyz)/2 − dz² is −0.05, with z along the axis of Vzz. These counts move charge from anions to cations, so they compare only between sites with like neighbours, and to about 0.03 electron. A positive imbalance makes Vzz more positive, but uneven p orbitals, which aren't counted, often outweigh it.", "The gradient at Pt1 and Pt2 is what is left of large parts that cancel.", "At Sc1 and Sc2, a coarser mesh of k-points may change the gradient by up to a quarter, or by 0.04 × 10²¹ V/m² where it is small.", "We haven't compared a gradient at Pt1 and Pt2 with measurement, so the known error doesn't cover it."]}, "run_times": {"this_property": ["r²SCAN single point with electric field gradients (18 atoms, 704 k-points): 54 s on 4 vCPUs (Intel Xeon).", "r²SCAN single point with electric field gradients on a coarser k-mesh as a check (18 atoms, 441 k-points): 53 s on 4 vCPUs (Intel Xeon).", "r²SCAN single point (18 atoms, 441 k-points): 15 s on 16 vCPUs (Intel Xeon).", "Together these used 11 vCPU-minutes."]}}